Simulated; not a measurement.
{"formula": "K2SrMgBr6", "space_group": "P2_1/c", "property": "electric field gradients and quadrupole couplings", "method": {"name": "r²SCAN+rVV10", "program": "dft", "known_error": "In our tests on 74 crystals, 83 quadrupole couplings of various elements lay typically 10% from the measured ones, and within 25% four times in five, though small ones can be far off."}, "notes": ["The gradients are for atoms at rest. Vzz is the tensor's principal value of largest size. A coupling is the size of eQVzz/h, for the isotope's tabulated quadrupole moment Q (Stone, IAEA, INDC(NDS)-0833, 2021). A site's number counts its element's sites in the structure's order.", "The remaining notes are on the crystal's structure and ground state.", "The gap of a halide in r²SCAN+rVV10 is typically 25 to 35% too narrow, by our tests."], "structure": {"cell": {"a": 7.416, "b": 7.926, "c": 13.057, "beta": 124.04}, "sites": [["K", "4e", 0.2841, 0.084, 0.7535], ["Sr", "2a", 0, 0, 0], ["Mg", "2d", 0.5, 0, 0.5], ["Br", "4e", 0.1567, 0.0274, 0.2667], ["Br", "4e", 0.2556, 0.6784, 0.0535], ["Br", "4e", 0.385, 0.2088, 0.056]], "relaxed_in": "r²SCAN+rVV10", "starting_structure": "a calculated one from the Alexandria database"}, "values": {"sites": {"K": {"Vzz_1e21_V_per_m2": -0.84, "asymmetry": 0.4, "isotope": "39K", "quadrupole_coupling_size_MHz": 1.22, "highest_NQR_line_MHz": 0.625}, "Sr": {"Vzz_1e21_V_per_m2": 0.73, "asymmetry": 0.38, "isotope": "87Sr", "quadrupole_coupling_size_MHz": 5.4, "highest_NQR_line_MHz": 0.89}, "Mg": {"Vzz_1e21_V_per_m2": 0.198, "asymmetry": 0.31, "isotope": "25Mg", "quadrupole_coupling_size_MHz": 0.953, "highest_NQR_line_MHz": 0.281}, "Br1": {"Vzz_1e21_V_per_m2": 12.0, "asymmetry": 0.31, "Vzz_axis": "towards a neighbouring Mg", "isotope": "79Br", "quadrupole_coupling_size_MHz": 89.4, "highest_NQR_line_MHz": 45.4}, "Br2": {"Vzz_1e21_V_per_m2": 11.6, "asymmetry": 0.05, "Vzz_axis": "at 12° to its shortest bond (to Mg)", "isotope": "79Br", "quadrupole_coupling_size_MHz": 86.3, "highest_NQR_line_MHz": 43.2}, "Br3": {"Vzz_1e21_V_per_m2": 11.7, "asymmetry": 0.15, "Vzz_axis": "towards a neighbouring Mg", "isotope": "79Br", "quadrupole_coupling_size_MHz": 87.6, "highest_NQR_line_MHz": 44.0}}}, "ground_state": {"method": "r²SCAN+rVV10", "program": "dft", "energy_above_hull_meV_per_atom": 29, "magnetic_order": "none"}, "notes_on_the_results": {"notes": ["By Löwdin's projections, Br1's p orbital along the axis of Vzz holds 1.83 electrons, and the two across it 1.91 each on average; Br2's p orbital along the axis of Vzz holds 1.83 electrons, and the two across it 1.91 each on average; Br3's p orbital along the axis of Vzz holds 1.83 electrons, and the two across it 1.91 each on average. These counts move charge from anions to cations, so they compare only between sites with like neighbours, and to about 0.03 electron. In our tests an imbalance of under 0.2 electron followed the gradient poorly."]}, "run_times": {"this_property": ["r²SCAN+rVV10 single point with electric field gradients (20 atoms, 72 k-points): 25 s on 16 vCPUs (Intel Xeon).", "r²SCAN+rVV10 single point (20 atoms, 72 k-points): 30 s on 16 vCPUs (Intel Xeon).", "Together these used 15 vCPU-minutes."]}}